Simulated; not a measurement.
{"formula": "Mg3Sb2", "space_group": "P-3m1", "property": "the gap and the moments in a hybrid functional", "method": {"name": "a hybrid functional, starting from the crystal as relaxed in r²SCAN+rVV10", "program": "dft", "settings": {"hybrid": "B3LYP"}, "run_in": "B3LYP", "as_run": ["The DFT code calculated the crystal as relaxed in r²SCAN+rVV10, with no atom moved, in B3LYP, which has 20% exact exchange at every range, with parameters fitted to molecules."], "in_general": "Bands and any moments are made self-consistent in the hybrid from the ground state's magnetic order, with atoms held and without spin–orbit coupling. The less a crystal screens, the more exact exchange it needs. In our tests against 125 nonmagnetic solids' measured gaps, HSE06 was mostly nearer where PBE0 gave under 5 eV, which averaged 0.5 too wide. PBE0 was nearer above. Beyond 6.5 eV both fell short. The DFT code gives the levels and the moments, and our own scripts find the band edges among them."}, "notes": ["The DFT code calculated the crystal as relaxed in r²SCAN+rVV10, with no atom moved, in B3LYP, which has 20% exact exchange at every range, with parameters fitted to molecules."], "structure": {"cell": {"a": 4.554, "c": 7.216}, "sites": [["Mg", "1a", 0, 0, 0], ["Mg", "2d", "1/3", "2/3", 0.3666], ["Sb", "2d", "1/3", "2/3", 0.7721]], "relaxed_in": "r²SCAN+rVV10", "starting_structure": "a measured one from the Crystallography Open Database"}, "values": {"band_gap_by_B3LYP_in_eV": 1.05}, "notes_on_the_results": {"notes": ["Band gap (B3LYP): 1.05 eV, indirect, from Γ to a point near k = (0.44, 0, 0.33). The least direct gap is 2.25 eV, at Γ. r²SCAN+rVV10's own gap is 0.56 eV, from Γ to K, and its least direct gap is 1.76 eV. Here k is in the reciprocal axes of the conventional cell."]}, "run_times": {"this_calculation": ["B3LYP single point (5 atoms, 144 k-points): 10 s on 16 vCPUs (AMD EPYC).", "B3LYP single point with band energies (5 atoms, 144 k-points, bands at 2 k-points): 29 s on 16 vCPUs (AMD EPYC).", "Together these used 10 vCPU-minutes."]}}